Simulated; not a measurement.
{"formula": "CaYbBr4", "space_group": "Cmmm", "property": "band gap", "method": {"name": "HSE06, without phonons or spin–orbit coupling, but for the values that name the coupling", "program": "dft", "known_error": "In our tests on two compounds of divalent ytterbium, HSE06's gap without spin–orbit coupling was 0.3 and 0.85 eV narrower than the measured one."}, "notes": ["The change that spin–orbit coupling makes to the gap is from HSE06 made self-consistent with it.", "HSE06 puts ytterbium's filled 4f levels too high, so a gap that starts from them is too narrow, and far too narrow with the coupling.", "The remaining notes are on the crystal's structure and ground state.", "r²SCAN binds trivalent Yb too weakly, by about 0.6 eV for each Yb atom beyond its usual error, and divalent YbCl₂ by 0.4, in our tests against measurement.", "r²SCAN puts ytterbium's filled 4f states too high, so the real gap may be much wider than r²SCAN's."], "caution": "The crystal's structure or ground state is in some doubt; see the notes after the results.", "values": {"band_gap_eV": 3.35, "gap_type": "direct", "valence_top_at": "Γ", "conduction_bottom_at": "Γ", "least_direct_gap_eV": 3.35, "band_gap_with_spin_orbit_eV": 2.71, "least_direct_gap_with_spin_orbit_eV": 2.71}, "structure": {"cell": {"a": 9.579, "b": 9.564, "c": 4.309}, "sites": [["Ca", "2a", 0, 0, 0], ["Yb", "2c", 0.5, 0, 0.5], ["Br", "4g", 0.3009, 0, 0], ["Br", "4j", 0, 0.1995, 0.5]], "relaxed_in": "r²SCAN+rVV10", "starting_structure": "a calculated one from the Open Quantum Materials Database"}, "ground_state": {"method": "r²SCAN+rVV10", "program": "dft", "energy_above_hull_meV_per_atom": 18, "band_gap_eV": 1.03, "band_gap_with_spin_orbit_eV": 0.5, "magnetic_order": "none"}, "notes_on_the_results": {"notes": ["The remaining notes are on the crystal's structure and ground state.", "Another structure of this formula, one from OQMD in space group C2/m, lies 17 meV per atom below the crystal."]}, "run_times": {"this_property": ["HSE06 single point with band energies (6 atoms, 105 k-points, bands at 6 k-points): 94 s on 16 vCPUs (Intel Xeon).", "HSE06 single point (6 atoms, 16 k-points): 13 s on 16 vCPUs (Intel Xeon).", "HSE06+SOC single point (6 atoms, 16 k-points): 73 s on 16 vCPUs (Intel Xeon).", "Together these used 48 vCPU-minutes."]}}